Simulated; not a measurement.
{"formula": "Sr3GeO", "space_group": "Pnma", "property": "point defect", "of": {"defect": "interstitial H"}, "method": {"name": "HSE06 supercell at one k-point, with the atoms held where r²SCAN+rVV10 left them after a search in PBEsol, and corrected for its size", "program": "VASP 6.6.1, with our DFT code for the band gap and the permittivities, and pydefect 0.10.1 for the correction", "known_error": "Hydrogen's levels were 0.09 eV from measured ones on average in eight semiconductors."}, "notes": ["Charges from +1 to −1 were calculated, in a supercell of 60 atoms whose images lie 10.1 Å apart. There, at one mean-value k-point, away from Γ, VASP relaxed twelve defect structures with PBEsol, and then, with r²SCAN+rVV10, the best at each charge that the defect held. A relaxation stops, often at its first step in the second functional, once it is predicted to gain under 4 meV more in the first or 8 meV in the second, and that gain is counted. One that runs out of steps may have up to 50 meV left. The size correction (after Kumagai and Oba) uses a static permittivity of 25 to 28 by axis.", "Only its likeliest places were calculated, so a lower one may have been missed. Only the nearest neighbours are listed, so longer bonds may be left out."], "caution": "Some of these results are doubtful; see the notes after them.", "values": {"host_band_gap_eV": 0.73, "stable_charges": [1, -1], "transition_levels": [{"charges": "+1/-1", "above_valence_band_eV": 0.46, "below_conduction_band_eV": 0.27}]}, "structure": {"cell": {"a": 7.109, "b": 10.06, "c": 7.109}, "sites": [["Sr", "4c", 0.0073, 0.25, 0.0575], ["Sr", "8d", 0.2234, 0.0298, 0.7231], ["Ge", "4c", 0.4804, 0.25, -0.0045], ["O", "4a", 0, 0, 0]], "relaxed_in": "r²SCAN+rVV10", "starting_structure": "a measured one from the Crystallography Open Database"}, "ground_state": {"method": "r²SCAN+rVV10", "program": "our DFT code", "energy_above_hull_meV_per_atom": 0, "magnetic_order": "none"}, "notes_on_the_results": {"notes": ["VASP then ran HSE06 on three of the defect's structures and on the perfect cell, with the atoms held. Those are the states that were stable in r²SCAN or might become so, and the hybrid hasn't tested any other charge. The valence-band top is the perfect cell's highest level, moved by r²SCAN's step from its k-point to the true top, and the gap of 0.7 eV is HSE06's by our DFT code.", "As the Fermi level rises through the gap, the defect's charge goes from +1 to −1. (+1/−1) lies 0.46 eV above the valence-band top and 0.27 eV below the conduction-band bottom. It takes more than one electron at once (negative U), and there the charge 0 lies 0.18 eV higher.", "Counting from the valence-band top, the study from r²SCAN+rVV10's energies, in the same gap, has (+1/−1) at 0.41 eV.", "At a charge of +1, it has 1 Ge at 1.66 Å. At a charge of −1, it has 4 Sr at 2.23 to 2.58 Å.", "Not every starting structure settled in the search for a distortion that traps an electron at a charge of +1, so a lower state at a charge of 0 may have been missed.", "The remaining notes are on the crystal's structure and ground state.", "At its size, the gap in r²SCAN+rVV10 is typically 20 to 40% too narrow, by our tests, and can be under half the real one."]}, "run_times": {"this_property": ["Our DFT code, r²SCAN single point, 2 runs (20 atoms): 15 s (24 k-points) and 24 s (72 k-points) on 4 vCPUs (AMD EPYC).", "Our DFT code, r²SCAN single point with band energies (20 atoms, 54 k-points, bands at 74 k-points): 22 s on 16 vCPUs (AMD EPYC).", "Our DFT code, r²SCAN single point with band energies, 2 runs (20 atoms): 18 s (32 k-points, bands at 4 k-points) and 21 s (54 k-points, bands at 5 k-points) on 4 vCPUs (AMD EPYC).", "Our DFT code, HSE06 single point (20 atoms, 32 k-points): 92 s on 32 vCPUs (AMD EPYC).", "Our DFT code, r²SCAN DFPT Γ-point phonons, permittivity and Born charges with their ground state (20 atoms, 72 k-points): 42 min on 16 vCPUs (AMD EPYC).", "Our DFT code, r²SCAN DFPT permittivity and Born charges with their ground state (20 atoms, 294 k-points, further k-points of its own for the field's response): 8.3 min on 16 vCPUs (AMD EPYC).", "pydefect, finite-size charge corrections, 14 runs: 2 to 3 s each on 4 vCPUs (AMD EPYC), summing to 32 s.", "Its runs, timed or not, include those on the perfect crystal, and the semilocal search for the defect's structures."]}}